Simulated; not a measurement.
{"formula": "Na3Cd2PtO6", "space_group": "C2/m", "property": "plasma frequency and Fermi velocity", "method": {"name": "r²SCAN", "program": "The DFT code and BoltzTraP2 26.3.1", "known_error": "In our tests on 28 metals, its plasma frequencies missed the measured ones by 13% in the median and were mostly too high, most of all in the magnets Fe and FeSn, at 1.7 and 2.6 times the measured."}, "notes": ["BoltzTraP2 interpolated the bands from 1098 irreducible k-points. The sums over the Fermi surface are at 300 K, without spin–orbit coupling. The plasma frequency is Drude's, unscreened. All electrons are taken to have one mean free path λ, which isn't calculated. Correlations that make electrons heavier are left out.", "These are the figures of the magnetic order that is given, and can change much with that order.", "The remaining notes are on the crystal's structure and ground state.", "Without a U, r²SCAN can turn an insulating oxide or halide with moments into a metal.", "r²SCAN can give a metal moments that are too large, or that the real one lacks, and can choose the wrong order."], "caution": "The crystal's structure or ground state is in some doubt; see the notes after the results.", "values": {"plasma_frequency_eV": 1.27, "rms_fermi_velocity_1e5_m_per_s": 1.38, "resistivity_times_mean_free_path_1e-16_ohm_m2": 46.5, "lowest_plasma_frequency_eV": 0.89, "highest_plasma_frequency_eV": 1.45, "resistivity_times_mean_free_path_along_best_axis_1e-16_ohm_m2": 38.4, "resistivity_times_mean_free_path_along_worst_axis_1e-16_ohm_m2": 77.9, "spin_polarisation_of_current_percent": -100}, "structure": {"cell": {"a": 5.688, "b": 9.822, "c": 5.637, "beta": 110.27}, "sites": [["Na", "2a", 0, 0, 0], ["Na", "4g", 0, 0.333, 0], ["Cd", "4h", 0, 0.1676, 0.5], ["Pt", "2d", 0, 0.5, 0.5], ["O", "4i", 0.2783, 0, 0.7083], ["O", "8j", 0.2189, 0.3528, 0.7175]], "relaxed_in": "r²SCAN", "starting_structure": "a calculated one from the Alexandria database"}, "ground_state": {"method": "r²SCAN", "program": "dft", "energy_above_hull_meV_per_atom": 0, "magnetic_order": "ferromagnetic", "kind_of_order_is_decided_in_this_method": false}, "notes_on_the_results": {"notes": ["The plasma frequency is 1.45 eV at 3° from a, 1.39 along b and 0.89 at 3° from the normal to the ab plane, with a root mean square of 1.27.", "The resistivity times λ is 38.4 × 10⁻¹⁶ Ω m² at 4° from a, 39.0 along b and 77.9 at 4° from the normal to the ab plane, with a harmonic mean of 46.5.", "The mean plasma frequency is 0.05 eV for the majority spin and 1.27 eV for the minority spin, which add in squares. In these sums the two spins have 0.00 and 0.40 states per eV and atom. With one relaxation time, the current's spin polarisation is 100%, in favour of the minority spin.", "The remaining notes are on the crystal's structure and ground state.", "The magnetic order is undecided, since the lowest states are too close to rank with confidence.", "The ground state's Fermi level lies about 0.4 eV below a gap of about 2.1 eV, with 1 hole between them for every 12 atoms.", "Spin–orbit coupling takes the ground state's density of states at the Fermi level from 0.38 to 0.49 per eV per atom."]}, "run_times": {"this_property": ["r²SCAN single point with band energies, 6 runs (12 atoms, 600 k-points, spin-polarised): from 36 s (bands at 150 k-points) to 86 s (bands at 320 k-points) on 16 vCPUs (Intel Xeon), summing to 6.0 min.", "BoltzTraP2, band interpolation and Boltzmann transport, 3 runs (12 atoms, 7 bands): from 3 s (150 irreducible k-points) to 7 s (1,098 irreducible k-points) on 4 vCPUs (Intel Xeon), summing to 15 s.", "Together these used 98 vCPU-minutes."]}}